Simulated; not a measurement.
{"formula": "Ta2Al", "space_group": "P4_2/mnm", "property": "relaxed structure and ground state", "method": {"name": "r²SCAN+rVV10", "program": "dft", "spin_orbit_shift_from": {"band gap": "r²SCAN+rVV10+SOC", "formation energy": "r²SCAN+rVV10+SOC"}, "in_general": "The crystal is relaxed with density functional theory in a plane-wave PAW code, using r²SCAN+rVV10, with spin. That is r²SCAN, a meta-GGA functional, with the nonlocal rVV10 term for dispersion forces. DFT starts from a learned potential's guess (PET-MAD or PET-OMat) where that lies near the starting structure, and from the starting structure too where the guess goes far. A few collinear magnetic orders are tried wherever a moment survives, and the relaxation keeps the starting symmetry unless such an order lowers it. All this is at 0 K, for perfectly ordered crystals, without zero-point energy, spin–orbit coupling or a Hubbard U."}, "structure": {"cell": {"a": 9.88, "c": 5.176}, "sites": [["Ta", "4f", 0.3978, 0.3978, 0], ["Ta", "8i", 0.1291, 0.4644, 0], ["Ta", "8j", 0.1815, 0.1815, 0.2518], ["Al", "2a", 0, 0, 0], ["Al", "8i", 0.0664, 0.7378, 0]], "relaxed_in": "r²SCAN+rVV10", "starting_structure": "a calculated one from the Materials Project", "before_relaxation": {"space_group": "P4_2/mnm", "cell": {"a": 9.905, "c": 5.195}, "sites": [["Ta", "4f", 0.398, 0.398, 0], ["Ta", "8i", 0.1292, 0.4642, 0], ["Ta", "8j", 0.1814, 0.1814, 0.2518], ["Al", "2a", 0, 0, 0], ["Al", "8i", 0.0664, 0.7376, 0]]}}, "values": {"volume_Å3_per_atom": 16.84, "density_g_per_cm3": 12.78, "formation_energy_eV_per_atom": -0.293, "cohesive_energy_eV_per_atom": 7.1, "band_gap_eV": 0.0, "formation_energy_with_spin_orbit_eV_per_atom": -0.299, "band_gap_with_spin_orbit_eV": 0.0, "magnetic_order": "none"}, "notes_on_the_results": {"notes": ["Relaxed Ta₂Al: space group P4_2/mnm, 30 atoms in the primitive cell, 16.84 Å³ per atom, 12.78 g/cm³", "Neighbours: Ta1 has 9 Ta at 2.73 to 3.29 Å and 6 Al (2 at 2.96 and 4 at 3.05 Å). Ta2 has 10 Ta (2 at 2.65 to 2.73 and 8 at 3.12 to 3.19 Å) and 4 Al (1 at 2.77, 1 at 2.78 and 2 at 2.82 Å). Ta3 has 9 Ta (2 at 2.57 to 2.61 and 7 at 3.12 to 3.29 Å) and 5 Al (1 at 2.85, 2 at 2.86 and 2 at 2.89 Å). Al1 has 4 Al at 2.67 Å and 8 Ta (4 at 2.85 and 4 at 2.96 Å) [icosahedron]. Al2 has 2 Al at 2.67 and 2.74 Å and 10 Ta at 2.77 to 3.05 Å [icosahedron].", "Formation energy: −0.293 eV per atom, from bcc Ta (space group Im-3m) and fcc Al (space group Fm-3m).", "Cohesive energy: 7.10 eV per atom, from free atoms. The elements' own are Ta 8.34, Al 3.74. The calculated values leave out spin–orbit coupling, which lowers the cohesive energy of this crystal by 0.29 eV per atom, to 6.81. That estimate combines the change in its formation energy with those in the elements' own cohesive energies.", "Magnetism: no moments. No lower state came from starting with parallel or opposed spins.", "Band gap (r²SCAN+rVV10): none, so it is a metal. The density of states at the Fermi level, averaged over about 0.1 eV, is 0.52 per eV per atom.", "In r²SCAN+rVV10 it is a metal with spin–orbit coupling and without it. The coupling raises the density of states at the Fermi level by 0.02 per eV per atom, to 0.54.", "In r²SCAN+rVV10 the coupling lowers the formation energy by 0.006 eV per atom, to −0.299."]}, "run_times": {"this_calculation": ["The learned potential PET-MAD, first guess at the structure, which DFT may not use (30 atoms): 12 s on 4 vCPUs (Intel Xeon).", "r²SCAN+rVV10 single point, 12 runs: from 10 s (30 atoms, 72 k-points, light settings) to 78 s (30 atoms, 72 k-points, spin-polarised, light settings) on 16 vCPUs, summing to 5.6 min.", "r²SCAN+rVV10 relaxation (30 atoms, 72 k-points, 5 steps): 33 s on 16 vCPUs (Intel Xeon).", "r²SCAN+rVV10 single point with band energies (30 atoms, 80 k-points, bands at 72 k-points): 34 s on 16 vCPUs (Intel Xeon).", "r²SCAN+rVV10 single point with density of states (30 atoms, 54 k-points, 432-point k-mesh for the density of states): 54 s on 16 vCPUs (AMD EPYC).", "r²SCAN+rVV10+SOC single point with density of states (30 atoms, 54 k-points, 432-point k-mesh for the density of states): 63 s on 16 vCPUs (AMD EPYC).", "Together these used 2.3 vCPU-hours."]}}